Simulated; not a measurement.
{"title": "HBr breaking its H–Br bond, on bare TaC(100)", "sort": "an etchant's dissociation", "process": "chemical etching, by neutral molecules or atoms in a vacuum, with no ions, light or solvent", "equation": "the surface + HBr(g) → Br (on 1 Ta) + H (on 1 C)", "notation": "A star marks an atom that is bound to the rest of the solid, a dot a dangling bond, and (g) one molecule or atom in the gas.", "surface": "bare TaC(100).", "molecules": ["HBr, hydrogen bromide"], "series": [{"series": "A molecule breaks one of its bonds on a bare surface (the surface: bare TaC(100))", "what_changes": "the etchant", "here": "HBr"}, {"series": "A molecule breaks one of its bonds on a bare surface (the etchant: HBr)", "what_changes": "the surface and its site", "here": "bare TaC(100)"}], "method": {"slab": "The slab was cut from the bulk crystal, with 4 atomic layers. The lowest 2 are held at the bulk's places. For this record DFT relaxed all but the 52 held atoms of the slab's 104 (Ta₅₂C₅₂), in a periodic cell of 11.35 by 11.35 Å at 90° (1.29 nm²) that is 22.5 Å high.", "dft": "Plane-wave PAW DFT, with a cutoff of 510 eV (around which the plane waves fade out), a 4×4 mesh of k-points shifted from Γ by 0.5 and 0.5 of a step, Gaussian smearing of 0.2 eV and a dipole correction. Each gas is one molecule in a box, at the same cutoff. Structures were converged on r²SCAN+rVV10's own forces, to 0.03 eV/Å unless a doubt says otherwise, by our optimiser, in which a learned potential only chooses the next point. Each energy is then a single point with a search for lower electronic states, magnetic ones included. The values in rev-vdW-DF2 and RPBE are such single points on r²SCAN+rVV10's structures, and not those methods' own minima or saddles. RPBE has no dispersion term, so can put a state that dispersion binds, as it does a large adsorbed molecule, far too high.", "search": "Paths were searched with the potential PET-MAD (PET-MAD-S 1.6, learned from r²SCAN without spin), with D3(BJ) added. From 2 choices of reacting atoms it relaxed 80 poses with the bonds half made, tried to climb from 1 of them to saddles, and drove the bonds from 10 other starts, and found 10 paths, repeats included. The choices were of these sorts: with Br drawn to Ta and H to C; with Br drawn to Ta and H to Ta. One of the lowest paths was then tried in DFT. A lower path, or another reaction altogether, may exist. Any barrier between the gas and the path's start wasn't searched for in DFT. Beside those counts, a second search from 21 new starts, with another learned potential, offered DFT one further path. The lowest product was sought from poses of the whole gas, and then by 374 relaxations in another learned potential, with the fragments set down at random sites or as in like cases' products. DFT relaxed 2 of the forms that those searches gave. The times that are listed leave out those searches' runs on the potentials.", "zero_point_terms": "They are harmonic, from the vibrations of 12 atoms at and around the reacting bonds, with all the others held."}, "known_errors": ["This sort of step hasn't been checked against measurements. Where 17 saddles from the same search were set against experiments, mostly for small molecules on silicon and metals, r²SCAN+rVV10's energy from the gas was off by 0.38 eV on average (70% of their mean size), and too low in 16. In a related check of 14 measured bonds of H, O, Cl and I atoms to metals, r²SCAN+rVV10 overbound by a mean 12% (28% in the four with a halogen), where RPBE erred by 5%.", "In a random 44 steps with a whole barrier, a harder search from another seed moved that by a mean 0.04 eV (3%), and lowered no highest saddle by over 0.05 eV, but in two it found only a barrier 0.3 or 0.5 eV (5 or 48%) higher. Of eight with a partial or stray path, it lowered one by 1.05 eV (75% of those barriers' mean). Of 11 with no barrier, it gave a saddle in one. ", "Energies are electronic ones, extrapolated to no smearing, with no zero-point, thermal or entropy terms and no spin–orbit coupling. They hold for this slab and coverage, and the slab's size wasn't varied for this case."], "doubts": ["Some of these results are doubtful; see the notes after them."], "reacting_bonds": {"mechanism_searched": "One H–Br bond parts. The halves were drawn towards open atoms of the surface, but are free to end anywhere, or to part further.", "site_and_mechanism": "with Br drawn to Ta and H to C", "bonds_to_break": ["Br105–H106"], "pairs_that_the_search_drew_together": ["Ta79–Br105", "C92–H106"]}, "outcome": "No barrier was found along this path. DFT followed it downhill to the reacted state. It starts 0.25 eV below the reactants apart, with the gas's nearest atom 2.7 Å from one of the surface's. The lowest product found is Br (on 1 Ta) + H (on 1 Ta).", "values": [{"quantity": "barrier from the path's start to its end", "definition": "No saddle was found, in r²SCAN+rVV10. The other methods didn't test that.", "eV": {"r²SCAN+rVV10": 0.0}}, {"quantity": "reaction energy", "definition": "The energy of the path's end less that of the reactants apart. It's negative where the step releases energy. The product is the minimum in which this path ends, and may not be the lowest.", "eV": {"r²SCAN+rVV10": -1.54, "rev-vdW-DF2": -1.32, "RPBE": -0.85}, "agreement": "The slab's 2 methods with dispersion agree on the sign, and span 0.22 eV, or 14% of r²SCAN+rVV10's value. RPBE, without dispersion, has the same sign as r²SCAN+rVV10.", "zero_point_term_to_add_eV": {"r²SCAN+rVV10": 0.06}}, {"quantity": "reaction energy to the lowest product found", "definition": "The energy of the same bond's splitting, to the lowest product of a separate search over sites and conformers, which a learned potential proposed and DFT relaxed. No path to that product was calculated. This case's series take this value. In it Br105 is bonded to Ta83; H106 is bonded to Ta80.", "eV": {"r²SCAN+rVV10": -1.95, "rev-vdW-DF2": -1.67, "RPBE": -1.27}, "agreement": "The slab's 2 methods with dispersion agree on the sign, and span 0.28 eV, or 14% of r²SCAN+rVV10's value. RPBE, without dispersion, has the same sign as r²SCAN+rVV10."}], "states": {"about": "All of these are r²SCAN+rVV10's, unless a key names another method. An atom's number is its place in the cell, and a bonded neighbour is any atom within about 1.3 times the sum of the covalent radii, which at a saddle can be a mere contact. Energies count from the surface before the step, with any arriving gas far away. Stiff vibrations are the harmonic ones above 1300 cm⁻¹, of the atoms around the reacting bonds alone. Where a molecule has no bound empty level, its LUMO is a state of its box. A d band's centre is taken from 10 eV below the Fermi level to 5 eV above. The dipole is the whole cell's, and is positive where its positive end is on top.", "in_order": [{"state": "the surface before the step", "is": "a minimum", "bonded_neighbours_Å": {"Ta79": "C66 2.07, C104 2.23, C101 2.23, C92 2.23, C102 2.23", "C92": "Ta80 2.23, Ta83 2.23, Ta84 2.23, Ta79 2.23, Ta58 2.33"}, "bader_charges_e": {"Ta79": 1.97, "C92": -1.88}, "work_function_eV": 3.61, "d_band_centres_from_the_fermi_level_eV": {"Ta79": 0.15}, "dipole_e_Å": -0.22}, {"state": "the arriving gas", "is": "a molecule of HBr", "lengths_Å": {"Br105–H106": 1.42}, "stiff_vibrations_per_cm": [2637], "bonded_neighbours_Å": {"Br105": "H106 1.42", "H106": "Br105 1.42"}, "bader_charges_e": {"Br105": -0.13, "H106": 0.13}, "homo_lumo_gap_eV": {"r²SCAN+rVV10": 6.8}}, {"state": "the path's start", "is": "no minimum, but the point from which DFT's free relaxation began, as the potential's search placed it", "energy_eV": -0.25, "lengths_Å": {"Br105–H106": 1.43, "Ta79–Br105": 4.51, "C92–H106": 2.73}}, {"state": "the path's end", "is": "a minimum", "energy_eV": -1.54, "lengths_Å": {"Br105–H106": 2.56, "Ta79–Br105": 2.62, "C92–H106": 1.11}, "stiff_vibrations_per_cm": [2831], "bonded_neighbours_Å": {"Ta79": "C101 2.14, C66 2.22, C102 2.24, C104 2.24, C92 2.38, Br105 2.62", "C92": "H106 1.11, Ta84 2.28, Ta80 2.32, Ta83 2.32, Ta58 2.35, Ta79 2.38", "Br105": "Ta79 2.62", "H106": "C92 1.11"}, "bader_charges_e": {"Ta79": 2.11, "C92": -1.65, "Br105": -0.66, "H106": 0.09, "sum over the atoms from the gas": -0.57}, "work_function_eV": 4.22, "dipole_e_Å": -0.66}]}, "structures": {"about": "Positions in Å of the reacting groups and the atoms that hold them, with the vacuum along +z. The minima and saddles are r²SCAN+rVV10's. The slab is periodic in its plane, so two bonded atoms may be printed a cell apart.", "the path's start": "Ta58 11.79 9.17 10.41; C66 9.61 8.73 10.48; Ta79 9.60 8.73 12.55; Ta80 11.35 11.36 12.55; Ta83 12.23 6.99 12.55; Ta84 13.98 9.61 12.55; C92 11.79 9.17 12.75; C101 7.42 8.30 12.72; C102 9.17 10.92 12.72; C104 10.04 6.55 12.72; Br105 11.02 9.12 16.81; H106 11.51 9.15 15.46", "the path's end": "Ta58 11.76 9.16 10.44; C66 9.61 8.74 10.49; Ta79 9.50 8.72 12.70; Ta80 11.35 11.43 12.53; Ta83 12.24 6.91 12.53; Ta84 14.05 9.62 12.53; C92 11.83 9.18 12.79; C101 7.41 8.30 12.70; C102 9.17 10.93 12.68; C104 10.05 6.54 12.68; Br105 9.58 8.73 15.33; H106 11.64 9.15 13.88"}, "notes_on_the_results": {"doubts": ["The program warned of the electronic state or energy of the path's start (density in vacuum)."]}, "run_times": ["search for the step's paths with the learned potential PET-MAD and D3(BJ) (106 atoms): 418 s on 16 vCPUs (Intel Xeon).", "starts for a second search with the learned potential PET-MAD and D3(BJ) (106 atoms): 228 s on 8 vCPUs (AMD EPYC).", "searches for saddles and their ends with a learned potential, and not DFT (106 atoms): 8 s on one shared H100.", "single points on a second search's paths with the learned potential PET-MAD and D3(BJ) (106 atoms): 45 s on 4 vCPUs (AMD EPYC).", "r²SCAN+rVV10 relaxation, with the learned potential PET-MAD choosing the steps (104 atoms): 601 s on 16 vCPUs (Intel Xeon 6975P-C).", "a run of the DFT code that needed more memory, 3 runs (104 atoms): 230 to 628 s each on 16 vCPUs (AMD EPYC, Intel Xeon).", "r²SCAN+rVV10 single point, with a search for lower electronic states, 6 runs (104 to 106 atoms): 949 to 3,035 s each on 32 vCPUs (AMD EPYC 9755, Intel Xeon).", "r²SCAN+rVV10 relaxation of a molecule in the DFT code, with the learned potential PET-MAD choosing the steps (2 atoms): 11 s on 8 vCPUs (AMD EPYC).", "r²SCAN+rVV10 single point of a molecule in the DFT code, with a search for lower electronic states (2 atoms): 13 s on 8 vCPUs (AMD EPYC).", "r²SCAN+rVV10 search for saddles and their ends in the DFT code, with the learned potential PET-MAD choosing the steps (106 atoms): 1,134 s on 32 vCPUs (Intel Xeon).", "r²SCAN+rVV10 relaxation, with the learned potential PET-MAD choosing the steps, 3 runs (106 atoms): 453 to 2,025 s each on 32 vCPUs (AMD EPYC 9755, Intel Xeon).", "rev-vdW-DF2 single point, with a search for lower electronic states, 3 runs (104 to 106 atoms): 652 to 847 s each on 32 vCPUs (AMD EPYC 9755, Intel Xeon).", "RPBE single point, with a search for lower electronic states, 3 runs (104 to 106 atoms): 675 to 1,129 s each on 32 vCPUs (AMD EPYC 9755, Intel Xeon 6975P-C).", "rev-vdW-DF2 single point of a molecule in the DFT code, with a search for lower electronic states (2 atoms): 11 s on 8 vCPUs (AMD EPYC).", "RPBE single point of a molecule in the DFT code, with a search for lower electronic states (2 atoms): 6 s on 8 vCPUs (AMD EPYC).", "r²SCAN+rVV10 force constants by finite differences in the DFT code (106 atoms): 9,219 s on 32 vCPUs (Intel Xeon).", "r²SCAN+rVV10 force constants by finite differences in the DFT code (2 atoms): 19 s on 8 vCPUs (AMD EPYC).", "r²SCAN+rVV10 force constants by finite differences in the DFT code (104 atoms): 14,439 s on 16 vCPUs (Intel Xeon)."]}